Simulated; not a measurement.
{"formula": "RbNaRe2O8", "space_group": "C2/m", "property": "spin–orbit splittings at the band edges", "method": {"name": "r²SCAN with spin–orbit coupling", "program": "dft", "known_error": "In our tests on 11 semiconductors with no atom heavier than tellurium, r²SCAN's split-off energies were typically 5% under the measured ones (in Carrier and Wei, arXiv:cond-mat/0403409), while its gaps are usually too narrow, and its spin splittings have had only one test against measurement (Sakano et al., arXiv:1205.3005)."}, "notes": ["The bands, and so the gap, were made self-consistent with spin–orbit coupling, with no atom moved.", "The crystal has an inversion, which with time reversal keeps every level twofold, so no band's spins are split.", "Coordinates of k are in the reciprocal axes of the conventional cell.", "The remaining notes are on the crystal's structure and ground state.", "The gap in r²SCAN is typically 20 to 30% too narrow, by our tests."], "structure": {"cell": {"a": 10.426, "b": 5.892, "c": 7.324, "beta": 114.37}, "sites": [["Rb", "2a", 0, 0, 0], ["Na", "2d", 0, 0.5, 0.5], ["Re", "4i", 0.2199, 0, 0.6787], ["O", "4i", 0.1482, 0, 0.4199], ["O", "4i", 0.4014, 0, 0.7667], ["O", "8j", 0.1619, 0.2393, 0.7591]], "relaxed_in": "r²SCAN", "starting_structure": "a calculated one from the Alexandria database"}, "values": {"r²SCAN_gap_without_the_coupling_eV": 4.75, "r²SCAN_gap_with_the_coupling_eV": 4.72, "valence_top_at": "zone-boundary point k = (0.5, 0.5, 0)", "conduction_bottom_at": "zone-boundary point k = (0, 0, 0.5)", "valence_spin_splitting_meV": 0, "valence_spin_splitting_coefficient_α_eV_Å": 0, "conduction_spin_splitting_meV": 0, "conduction_spin_splitting_coefficient_α_eV_Å": 0}, "ground_state": {"method": "r²SCAN", "program": "dft", "energy_above_hull_meV_per_atom": 41, "magnetic_order": "none"}, "notes_on_the_results": {"notes": ["Without the coupling, neither edge is a threefold level that lies clear of the other bands, so no split-off energy is given."]}, "run_times": {"this_property": ["r²SCAN+SOC single point with band energies (12 atoms, 48 k-points, with a search for the band edges over many further k-points): 12 s on 16 vCPUs (Intel Xeon)."]}}